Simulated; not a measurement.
{"formula": "Hf2CoPdCu2Al2", "space_group": "P-4m2", "property": "plasma frequency and Fermi velocity", "method": {"name": "r²SCAN", "program": "The DFT code and BoltzTraP2 26.3.1", "known_error": "In our tests on 28 metals, its plasma frequencies missed the measured ones by 13% in the median and were mostly too high, most of all in the magnets Fe and FeSn, at 1.7 and 2.6 times the measured."}, "notes": ["BoltzTraP2 interpolated the bands from 2533 irreducible k-points. The sums over the Fermi surface are at 300 K, without spin–orbit coupling, averaged over magnetic domains. The plasma frequency is Drude's, unscreened. All electrons are taken to have one mean free path λ, which isn't calculated. Correlations that make electrons heavier are left out.", "These are the figures of the magnetic order that is given, and can change much with that order.", "The remaining notes are on the crystal's structure and ground state.", "r²SCAN puts the magnetic metals Cr, Fe and Co too low in energy beside many of their compounds, so one that has been made can seem unstable, most of all where that element is among its competing phases.", "r²SCAN can give a metal moments that are too large, or that the real one lacks, and can choose the wrong order."], "values": {"plasma_frequency_eV": 2.59, "rms_fermi_velocity_1e5_m_per_s": 3.3, "resistivity_times_mean_free_path_1e-16_ohm_m2": 27.9, "lowest_plasma_frequency_eV": 2.49, "highest_plasma_frequency_eV": 2.79, "resistivity_times_mean_free_path_along_best_axis_1e-16_ohm_m2": 24.4, "resistivity_times_mean_free_path_along_worst_axis_1e-16_ohm_m2": 30.0}, "structure": {"cell": {"a": 4.369, "c": 6.253}, "sites": [["Hf", "2g", 0, 0.5, 0.2403], ["Co", "1a", 0, 0, 0], ["Pd", "1c", 0.5, 0.5, 0.5], ["Cu", "1b", 0.5, 0.5, 0], ["Cu", "1d", 0, 0, 0.5], ["Al", "2g", 0, 0.5, 0.7574]], "relaxed_in": "r²SCAN", "starting_structure": "a calculated one from the Open Quantum Materials Database"}, "ground_state": {"method": "r²SCAN", "program": "dft", "energy_above_hull_meV_per_atom": 32, "magnetic_order": "antiferromagnetic"}, "notes_on_the_results": {"notes": ["The plasma frequency is 2.49 eV in the ab plane and 2.79 along c, with a root mean square of 2.59. On their own k-mesh, these sums have 0.35 states per eV and atom at the Fermi level.", "The resistivity times λ is 30.0 × 10⁻¹⁶ Ω m² in the ab plane and 24.4 along c, with a harmonic mean of 27.9."]}, "run_times": {"this_property": ["r²SCAN single point with band energies, 17 runs (16 atoms, 384 k-points, spin-polarised): from 54 s (bands at 65 k-points) to 2.7 min (bands at 320 k-points) on 16 vCPUs (AMD EPYC), summing to 36 min.", "BoltzTraP2, band interpolation and Boltzmann transport, 5 runs (16 atoms, 12 bands): from 4 s (65 irreducible k-points) to 35 s (2,533 irreducible k-points) on 4 vCPUs (AMD EPYC), summing to 59 s.", "Together these used 9.5 vCPU-hours."]}}